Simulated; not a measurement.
{"formula": "Bi2Mo2O9", "space_group": "P2_1/c", "property": "the optical frequencies, with the atoms that move in each", "method": {"name": "lattice dynamics at Γ, starting from the crystal as relaxed in r²SCAN+D4", "program": "our DFT code", "run_in": "r²SCAN+D4", "as_run": ["Our DFT code calculated the vibrations at Γ from displacements in r²SCAN+D4, for the relaxed crystal."], "in_general": "The harmonic frequencies at the zone centre of the primitive cell are calculated in the ground state's own method and magnetic order, for a metal or an insulator. They leave out the longitudinal shift, anharmonicity and the rest of the zone, so they can't show that a crystal is stable. Against 15 or more crystals' measurements, r²SCAN's and HSE06's highest frequency was typically 2 or 3% off, more if soft. Our DFT code gives the force constants, or VASP the forces on displaced atoms, from which our own scripts take them. The scripts impose the crystal's symmetry and the acoustic sum rule, and find the modes."}, "notes": ["Our DFT code calculated the vibrations at Γ from displacements in r²SCAN+D4, for the relaxed crystal."], "values": {"lowest_optical_vibration_at_Γ_in_cm⁻¹": 37, "highest_vibration_at_Γ_without_the_longitudinal_shift_in_cm⁻¹": 923}, "structure": {"cell": {"a": 11.85, "b": 10.831, "c": 16.798, "beta": 134.5}, "sites": [["Bi", "4e", 0.0023, 0.1233, 0.2435], ["Bi", "4e", 0.3381, 0.6248, 0.2506], ["Bi", "4e", 0.3457, 0.6216, 0.6032], ["Bi", "4e", 0.3575, 0.119, 0.6007], ["Mo", "4e", 0.0042, 0.6256, 0.9213], ["Mo", "4e", 0.0059, 0.6275, 0.5879], ["Mo", "4e", 0.3261, 0.6215, 0.9157], ["Mo", "4e", 0.3361, 0.1312, 0.9187], ["O", "4e", 0.0816, 0.2421, 0.6795], ["O", "4e", 0.0832, 0.5075, 0.8999], ["O", "4e", 0.0939, 0.0071, 0.9073], ["O", "4e", 0.0973, 0.7418, 0.6944], ["O", "4e", 0.1374, 0.2055, 0.0373], ["O", "4e", 0.149, 0.0539, 0.5984], ["O", "4e", 0.1564, 0.5635, 0.6009], ["O", "4e", 0.1693, 0.6882, 0.0579], ["O", "4e", 0.2051, 0.5113, 0.8075], ["O", "4e", 0.216, 0.2527, 0.8981], ["O", "4e", 0.2176, 0.7429, 0.9081], ["O", "4e", 0.223, 0.011, 0.8196], ["O", "4e", 0.4294, 0.5451, 0.0431], ["O", "4e", 0.4435, 0.0674, 0.0546], ["O", "4e", 0.4506, 0.6897, 0.9029], ["O", "4e", 0.458, 0.187, 0.9031], ["O", "4e", 0.4684, 0.7357, 0.7519], ["O", "4e", 0.4742, 0.0056, 0.748]], "relaxed_in": "r²SCAN+D4", "starting_structure": "a measured one from the Crystallography Open Database"}, "notes_on_the_results": {"notes": ["Optical vibrations at Γ in cm⁻¹, each with the element that has the largest share of its kinetic energy: 37 (81% Bi), 37 (93% Bi), 39 (75% Bi), 41 (73% Bi), 42 (86% Bi), 44 (67% Bi), 44 (81% Bi), 45 (83% Bi), 46 (83% Bi), 47 (76% Bi), 48 (83% Bi), 52 (65% Bi), 53 (82% Bi), 53 (67% Bi), 56 (75% Bi), 56 (46% Mo), 58 (54% Bi), 61 (45% Mo), 62 (74% Bi), 63 (88% Bi), 63 (55% Bi), 63 (43% Bi), 64 (62% Bi), 66 (60% Bi), 67 (52% Bi), 68 (83% Bi), 68 (55% Bi), 69 (53% Bi), 70 (50% Bi), 70 (54% Bi), 73 (40% Bi), 73 (50% Bi), 73 (55% Bi), 74 (53% Bi), 75 (51% Bi), 76 (71% Bi), 76 (60% Bi), 77 (42% Mo), 77 (45% Bi), 81 (64% Bi), 82 (46% Bi), 82 (41% Bi), 83 (68% Bi), 83 (61% Bi), 85 (42% Mo), 86 (47% Bi), 87 (38% Bi), 87 (44% Mo), 88 (56% Bi), 88 (43% Mo), 88 (35% Bi), 92 (54% Mo), 92 (37% Bi), 94 (43% Bi), 96 (48% Bi), 97 (53% Mo), 98 (35% Mo), 99 (48% Bi), 100 (38% O), 101 (37% O), 103 (40% Mo), 104 (41% Bi), 104 (64% O), 105 (44% O), 106 (41% Bi), 107 (44% Mo), 107 (47% Mo), 108 (39% Mo), 112 (50% Mo), 113 (40% Mo), 114 (46% Bi), 115 (43% O), 118 (46% Bi), 118 (45% Mo), 119 (42% Mo), 119 (37% O), 122 (36% O), 123 (43% O), 123 (45% O), 123 (49% Mo), 126 (57% Bi), 127 (46% O), 127 (52% O), 130 (48% Mo), 132 (46% Mo), 132 (56% Bi), 136 (43% O), 138 (47% Mo), 139 (44% O), 139 (37% O), 140 (48% O), 141 (65% O), 143 (45% O), 146 (59% O), 147 (58% O), 150 (47% Bi), 151 (76% O), 153 (62% O), 160 (82% O), 162 (79% O), 162 (90% O), 164 (85% O), 167 (72% O), 169 (69% O), 169 (89% O), 171 (78% O), 174 (84% O), 175 (71% O), 176 (89% O), 176 (87% O), 178 (79% O), 178 (77% O), 180 (84% O), 183 (85% O), 183 (69% O), 184 (85% O), 184 (93% O), 189 (90% O), 190 (81% O), 193 (78% O), 193 (91% O), 194 (83% O), 197 (91% O), 199 (83% O), 200 (84% O), 201 (87% O), 202 (90% O), 203 (86% O), 208 (91% O), 210 (94% O), 210 (87% O), 214 (82% O), 215 (88% O), 220 (86% O), 220 (89% O), 222 (92% O), 222 (85% O), 227 (83% O), 234 (90% O), 236 (86% O), 240 (90% O), 244 (84% O), 245 (91% O), 247 (85% O), 251 (87% O), 257 (91% O), 261 (89% O), 262 (89% O), 263 (93% O), 263 (89% O), 264 (88% O), 266 (90% O), 267 (92% O), 269 (89% O), 281 (84% O), 284 (96% O), 284 (91% O), 287 (93% O), 288 (95% O), 291 (95% O), 292 (84% O), 297 (94% O), 298 (89% O), 298 (98% O), 301 (90% O), 302 (98% O), 302 (88% O), 303 (97% O), 305 (92% O), 307 (88% O), 309 (94% O), 310 (85% O), 313 (96% O), 314 (95% O), 316 (93% O), 317 (96% O), 320 (95% O), 321 (98% O), 322 (92% O), 328 (94% O), 328 (97% O), 330 (96% O), 330 (92% O), 333 (96% O), 337 (94% O), 340 (97% O), 341 (95% O), 341 (97% O), 342 (97% O), 343 (97% O), 346 (98% O), 347 (95% O), 350 (97% O), 350 (95% O), 355 (96% O), 357 (97% O), 360 (92% O), 361 (95% O), 363 (93% O), 364 (95% O), 364 (95% O), 364 (93% O), 366 (96% O), 368 (94% O), 368 (95% O), 369 (96% O), 369 (94% O), 370 (94% O), 372 (94% O), 376 (93% O), 376 (95% O), 378 (94% O), 378 (93% O), 381 (95% O), 383 (95% O), 384 (96% O), 384 (97% O), 386 (92% O), 387 (87% O), 387 (95% O), 388 (92% O), 389 (94% O), 394 (98% O), 395 (90% O), 395 (89% O), 396 (88% O), 398 (94% O), 399 (91% O), 406 (90% O), 420 (99% O), 422 (98% O), 424 (98% O), 424 (98% O), 443 (98% O), 445 (97% O), 464 (92% O), 464 (92% O), 466 (93% O), 504 (94% O), 510 (95% O), 525 (95% O), 580 (98% O), 583 (98% O), 602 (97% O), 604 (97% O), 707 (77% O), 707 (78% O), 715 (77% O), 720 (78% O), 723 (75% O), 728 (76% O), 730 (77% O), 734 (78% O), 735 (79% O), 737 (79% O), 737 (78% O), 742 (78% O), 747 (78% O), 753 (78% O), 755 (77% O), 758 (79% O), 760 (76% O), 760 (76% O), 762 (79% O), 762 (78% O), 764 (78% O), 766 (78% O), 771 (79% O), 771 (78% O), 772 (77% O), 781 (80% O), 782 (78% O), 783 (80% O), 784 (79% O), 787 (79% O), 796 (79% O), 797 (79% O), 800 (79% O), 802 (79% O), 810 (79% O), 810 (81% O), 813 (80% O), 823 (80% O), 827 (82% O), 829 (81% O), 836 (84% O), 845 (85% O), 854 (85% O), 860 (84% O), 870 (90% O), 881 (94% O), 889 (91% O), 890 (93% O), 895 (98% O), 896 (98% O), 896 (99% O), 898 (94% O), 900 (98% O), 902 (97% O), 904 (97% O), 904 (94% O), 904 (96% O), 906 (94% O), 908 (94% O), 918 (93% O), 919 (91% O), 920 (90% O), 922 (90% O), 923 (85% O). In a polar crystal these are the transverse frequencies.", "Each element's frequency in cm⁻¹, if one of its atoms moved in every primitive cell, all in step, with the other atoms held, as a root mean square over sites and directions: Bi 114, Mo 396 and O 486. The root mean square of all the frequencies at Γ, with the three acoustic ones as zero, is 435 cm⁻¹."]}, "run_times": {"this_calculation": ["Our DFT code, r²SCAN+D4 finite-difference Γ-point phonons with their ground state (104 atoms, 8 k-points): 3.4 h on 16 vCPUs (Intel Xeon)."]}}